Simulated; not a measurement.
{"material": "A free film of monoclinic (P2₁/c) ZrO2 with (100) faces, 6 layers of cations thick, at its crystal's own lattice, with 4 × (H2O taken up) on each face of the cell", "series": ["A free film of ZrO2 with faces that come from the fluorite cube's {100}, 6 layers of cations thick, at its crystal's own lattice, with 4 × (H2O taken up) on each face of the cell. What changes is the phase and its face.", "A free film of monoclinic (P2₁/c) ZrO2 with (100) faces, 6 layers of cations thick, at its crystal's own lattice, with both faces ended alike. What changes is the ending.", "A free film of a compound in the phase monoclinic (P2₁/c) with (100) faces, 6 layers of cations thick, at its crystal's own lattice, with 4 × (H2O taken up) on each face of the cell. What changes is the compound.", "A free film of monoclinic (P2₁/c) ZrO2 with (100) faces, 6 layers of cations thick, at its crystal's own lattice, with n × (H2O taken up) on each face of the cell. What changes is the number n."], "method": "Plane-wave PAW DFT in VASP 6.6.1, with static nuclei and a 600 eV cutoff, on a neutral periodic film of Zr12O32H16 with 14 Å of vacuum and a dipole correction. It was cut from the crystal's r²SCAN+rVV10 structure (indexed on a cell of 5.130, 5.234 and 5.291 Å at 90.0°, 99.1° and 90.0°), with a face of 5.234 × 5.291 Å at 90.0°. Energies are on a 2×2 k-mesh that is shifted off Γ. Levels are on a 2×2 one with Γ, which can miss a band's edge, and so are HSE06's energies, as differences from r²SCAN+rVV10's. One-shot HSE06 is HSE06's energy and levels on r²SCAN+rVV10's orbitals, without self-consistency. There is no vibrational energy, substrate or electrode. The learned potential PET-MAD, with an electrostatic term of ours, relaxed 935 arrangements of a face on 1 cut of the crystal, with the inside held, and then 48 whole films. It also relaxed 3 starts made from the forms that like films take at another thickness or strain, in a smaller cell or in a like compound. This film comes from such a start. With steps from PET-MAD, r²SCAN+rVV10 relaxed 4 structures, and this is the lowest that keeps the phase. The others ended +0.26, +0.28 and +0.28 eV from it. No larger cell was searched, and no other phase unless this film or a like one fell into it. Every atom was free, with no symmetry. The other functionals' values are single points on that structure and on its crystal's. By our own marks, a film keeps its phase if at most a twentieth of its middle layers' bonds break, as few are new, and as vectors they lie within 0.42 Å of the crystal's on average. A bond that moves by over 1.2 Å counts as broken.", "known_errors": ["r²SCAN+rVV10's adsorption energies of water, with no vibrations, against 10 heats measured on oxides' powders: 39% off on average (our mark is 25%), and 10 are too large in size; the changes between them are 59% off (mark 50%), and 26 of 33 go the right way. This missed our marks.", "r²SCAN+rVV10's adsorption energies of water and ammonia, with no vibrations, against 6 from thermal desorption off single faces of TiO2 and MgO: 24% off on average (our mark is 25%), and 5 are too large in size; the changes between them are 40% off (mark 50%), and 6 of 6 go the right way. This met our marks.", "r²SCAN+rVV10's surface energies with water, against 7 measured on powders: 62% off on average (our mark is 25%), and 0 are too large in size; the changes between them are 92% off (mark 50%), and 13 of 17 go the right way. This missed our marks.", "The crystals' ionisation energies in HSE06, one-shot or self-consistent, against 9 from photoemission on oxides and GaN: 7% off on average (our mark is 10%), and 3 are too large in size; the changes between them are 71% off (mark 50%), and 24 of 27 go the right way. This missed our marks.", "A search with twice the effort, from another seed, found a lower form, by over 0.02 J/m², in 3 of 34 films with an ending or moved ions that keep their phase. The largest gain was 0.09 J/m², or 8% of their mean surface energy.", "The records give the forms so found, but a film with no such start may have missed as much.", "With hydrogen on the faces, the levels depend on which of several nearly tied arrangements is lowest. In 33 of our first 94 watered films with several forms, those within 0.1 eV of each other differed by over 0.5 eV in the vacuum's step, and by up to 1.9 eV, or 30% of an ionisation energy.", "In PBEsol, Quantum ESPRESSO's energies for each area differ from VASP's by 1.1% on average, in 82 of our bare films.", "On average over the 319 of our bare ZrO2 films that had both, one-shot HSE06 differs from self-consistent HSE06 by 0.2% in the energy for each area, +0.05 eV (+0.6%) in the ionisation energy and +0.12 eV (+2.4%) in the gap."], "doubts": ["Some of these results are doubtful; see the notes after them."], "thickness_at_the_crystal's_density_nm": 1.52, "r²SCAN+rVV10_phase": "Of the 44 bonds that its middle has as cut, it has broken 0, and it has made 0 new. As vectors they lie 0.03 Å from the crystal's. The coordination there is 6.7. So it keeps its phase.", "energies": {"about": "The film's energy over that of its crystal and the gases, for the area of its two faces, so it's their mean. The cell takes up 8 H2O, as free molecules at 0 K.", "surface_energy_J_per_m2": {"r²SCAN+rVV10": -1.03, "r²SCAN": -0.941, "PBEsol": -1.019, "LDA": -1.674, "one-shot HSE06": -0.681, "HSE06": -0.694}, "the_compound's_usual_phase": "monoclinic (P2₁/c)", "the_film's_energy_over_that_phase's_crystal_and_the_gases_meV_per_cation": {"r²SCAN+rVV10": -296.6, "r²SCAN": -271.1, "PBEsol": -293.7, "LDA": -482.3, "one-shot HSE06": -196.1, "HSE06": -200.0}, "coverage": "14.44 × (H2O taken up) per nm²", "energy_of_the_change_from_the_bare_film_eV": {"for": "each (H2O taken up)", "r²SCAN+rVV10": -1.288, "r²SCAN": -1.155, "PBEsol": -1.131, "LDA": -1.509, "one-shot HSE06": -0.997, "HSE06": -1.002, "methods_agree_on_the_sign": "yes"}}, "r²SCAN+rVV10_stress": {"about": "The film's stress beyond its crystal's, as the mean of its two faces. It's positive where a face would shrink, and x is along the cell's first axis.", "surface_stress_N_per_m": {"xx": 0.49, "yy": -2.52, "xy": 0.01}}, "levels_eV": {"the_top's_vacuum_over_the_bottom's": {"r²SCAN+rVV10": 0.0, "r²SCAN": 0.0, "PBEsol": 0.0, "LDA": 0.0, "HSE06": 0.0}, "about_the_edges": "Against the vacuum beside each face. The film's own edges are its last filled and first empty levels, wherever in the film they lie. The crystal's edges are those of the bulk, placed by the mean potential at the middle layers' cations, so they leave out surface states and confinement.", "the_film's_own_edges": {"r²SCAN+rVV10": {"top": {"ionisation_energy": 6.91, "electron_affinity": 2.72}, "bottom": {"ionisation_energy": 6.91, "electron_affinity": 2.72}, "gap": 4.19}, "one-shot HSE06": {"top": {"ionisation_energy": 7.66, "electron_affinity": 2.27}, "bottom": {"ionisation_energy": 7.65, "electron_affinity": 2.27}, "gap": 5.38}, "HSE06": {"top": {"ionisation_energy": 7.65, "electron_affinity": 2.36}, "bottom": {"ionisation_energy": 7.64, "electron_affinity": 2.36}, "gap": 5.29}}, "the_crystal's_edges": {"r²SCAN+rVV10": {"top": {"ionisation_energy": 7.01, "electron_affinity": 2.87}, "bottom": {"ionisation_energy": 7.01, "electron_affinity": 2.87}, "gap": 4.14}, "one-shot HSE06": {"top": {"ionisation_energy": 7.75, "electron_affinity": 2.43}, "bottom": {"ionisation_energy": 7.74, "electron_affinity": 2.43}, "gap": 5.32}, "HSE06": {"top": {"ionisation_energy": 7.74, "electron_affinity": 2.52}, "bottom": {"ionisation_energy": 7.74, "electron_affinity": 2.52}, "gap": 5.22}}, "change_in_the_crystal's_ionisation_energy_from_the_bare_film_as_the_faces'_mean": {"r²SCAN+rVV10": -0.77, "one-shot HSE06": -0.77, "HSE06": -0.78, "methods_agree_on_the_sign": "yes"}}, "r²SCAN+rVV10_structure": {"about": "Coordinations are Hoppe's effective ones, with their weighted bond lengths. An anion's charge is Bader's, with its hydrogens'. A face's anions are those down to 1.2 Å under its outer layer of cations.", "space_group_within_0.05_A": "P2_1/c", "its_cut_leaves_two_like_faces": true, "the_crystal": {"coordination": 6.7, "bond_A": 2.143, "bader_charge_e": 2.67, "anions": ["4 O on 3 cations at 2.10 Å, -1.31 e", "4 O on 4 cations at 2.21 Å, -1.36 e"]}, "layers_of_cations_from_the_top": {"coordination": [6.8, 6.7, 6.7, 6.7, 6.7, 6.8], "bond_A": [2.141, 2.142, 2.142, 2.142, 2.142, 2.141], "bader_charge_e": [2.71, 2.68, 2.67, 2.67, 2.68, 2.71]}, "spacings_between_them_A": [2.791, 2.284, 2.802, 2.284, 2.791], "their_changes_from_the_crystal's_percent": [-0.4, 0.9, 0.0, 0.9, -0.4], "each_face's_anions_and_any_foreign_ones_inside": {"top": ["2 O on 3 cations at 2.09 Å, -1.30 e", "4 OH on 2 cations at 2.20 Å, -0.70 e", "2 OH2 on 0 cations, -0.01 e"], "bottom": ["2 O on 3 cations at 2.09 Å, -1.30 e", "4 OH on 2 cations at 2.20 Å, -0.70 e", "2 OH2 on 0 cations, -0.01 e"]}, "cell_A": [[5.234, 0.0, 0.0], [0.0, 5.291, 0.0], [0.0, 0.0, 34.5]], "fractional_positions": {"H": "0.7130 0.0254 0.7973; 0.7874 0.5255 0.7973; 0.7634 0.3484 0.7618; 0.7365 0.8484 0.7618; 0.1284 0.4149 0.7505; 0.3714 0.9150 0.7505; 0.9354 0.6391 0.7149; 0.5642 0.1391 0.7149; 0.4350 0.0143 0.2850; 0.0640 0.5142 0.2850; 0.6277 0.2379 0.2495; 0.8713 0.7378 0.2494; 0.2368 0.8021 0.2381; 0.2627 0.3021 0.2381; 0.2868 0.1242 0.2027; 0.2132 0.6243 0.2027", "O": "0.6491 0.8666 0.7869; 0.8510 0.3666 0.7869; 0.3219 0.9040 0.7233; 0.1776 0.4040 0.7233; 0.8054 0.7717 0.7124; 0.6941 0.2717 0.7123; 0.1881 0.7773 0.6560; 0.3112 0.2773 0.6560; 0.6838 0.5736 0.6382; 0.8157 0.0738 0.6382; 0.2433 0.5150 0.5808; 0.2556 0.0151 0.5808; 0.7429 0.9850 0.5664; 0.7558 0.4851 0.5664; 0.1615 0.9064 0.5104; 0.3369 0.4065 0.5104; 0.6617 0.7479 0.4895; 0.8371 0.2479 0.4895; 0.2558 0.1693 0.4335; 0.2429 0.6693 0.4335; 0.7556 0.6392 0.4191; 0.7431 0.1392 0.4191; 0.1832 0.0801 0.3617; 0.3154 0.5801 0.3617; 0.6879 0.8765 0.3439; 0.8111 0.3766 0.3439; 0.3050 0.8818 0.2876; 0.1940 0.3817 0.2875; 0.6775 0.2498 0.2766; 0.8214 0.7498 0.2766; 0.3505 0.2832 0.2131; 0.1493 0.7833 0.2131", "Zr": "0.4639 0.5923 0.6877; 0.0356 0.0923 0.6877; 0.9609 0.7543 0.6068; 0.5381 0.2542 0.6068; 0.0402 0.2454 0.5406; 0.4585 0.7453 0.5406; 0.5402 0.4089 0.4593; 0.9585 0.9089 0.4593; 0.0379 0.3999 0.3931; 0.4608 0.8999 0.3931; 0.5353 0.5615 0.3122; 0.9635 0.0615 0.3122"}}, "notes_on_the_results": {"doubts": ["It lies on another cut of the crystal than the one that breaks the fewest bonds, on which it ended higher or left its phase. Like films may lie on either cut, and a difference between them can be mainly due to that.", "The bare film that its change counts from lies on another cut of the crystal, so that change includes rearranging the film from one cut to the other.", "Some of its molecules are on no cation, and can turn at little cost, so its levels and the vacuum's step are those of just one of many nearly tied arrangements."]}, "run_times": ["a crystal's r²SCAN+rVV10 relaxation in VASP, with steps from PET-MAD (12 atoms): 274 s on 16 vCPUs (AMD EPYC).", "a search of the faces with the learned potential PET-MAD, 5 runs (36 to 60 atoms): 123 to 1,077 s each on 16 vCPUs (AMD EPYC, Intel Xeon).", "a film's r²SCAN+rVV10 relaxation in VASP, with steps from PET-MAD, 6 runs (36 to 60 atoms): 450 to 1,826 s each on 16 vCPUs (AMD EPYC, Intel Xeon).", "relaxations with the learned potential PET-MAD, 5 runs (36 to 60 atoms): 18 to 54 s each on 8 vCPUs (AMD EPYC, Intel Xeon).", "a film's single points in VASP, in r²SCAN+rVV10, r²SCAN, PBEsol and the LDA, with Bader's charges by critic2, 2 runs (36 to 60 atoms): 609 to 1,128 s each on 16 vCPUs (AMD EPYC).", "a film's one-shot HSE06 single point in VASP, after one in r²SCAN+rVV10, 2 runs (36 to 60 atoms): 437 to 766 s each on 16 vCPUs (AMD EPYC).", "a film's HSE06 single point in VASP, after one in r²SCAN+rVV10, 2 runs (36 to 60 atoms): 2,737 to 2,842 s each on 32 vCPUs (AMD EPYC, Intel Xeon).", "a crystal's single points in VASP, in r²SCAN+rVV10, r²SCAN, PBEsol and the LDA, with Bader's charges by critic2 (12 atoms): 187 s on 8 vCPUs (AMD EPYC).", "a crystal's one-shot HSE06 single point in VASP, after one in r²SCAN+rVV10, 2 runs (12 atoms): 177 to 197 s each on 8 vCPUs (AMD EPYC).", "a crystal's HSE06 single point in VASP, after one in r²SCAN+rVV10 (12 atoms): 854 s on 16 vCPUs (AMD EPYC).", "a crystal's single points in VASP, in r²SCAN+rVV10, r²SCAN, PBEsol and the LDA, with Bader's charges by critic2 (12 atoms): 179 s on 16 vCPUs (AMD EPYC).", "a crystal's HSE06 single point in VASP, after one in r²SCAN+rVV10 (12 atoms): 1,148 s on 32 vCPUs (AMD EPYC).", "a molecule's r²SCAN+rVV10 relaxation in VASP, and its single points in the other functionals (3 atoms): 457 s on 16 vCPUs (AMD EPYC)."]}